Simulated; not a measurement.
{"formula": "InGaIrO6", "space_group": "P-31c", "property": "orbital make-up of the electronic states", "method": {"name": "r²SCAN, with Löwdin's projections of the states", "program": "our DFT code", "known_error": "In our tests on 61 crystals, our DFT code and VASP agreed within 0.05 eV on a centre and 1 point on a share nine times in ten, but another choice of orbitals often changes a share by 10 to 60% of itself, and typically moves a centre by 0.1 eV, or by 0.3 for an early metal's d and 0.7 for a metal's p."}, "notes": ["Our DFT code projects the states on free atoms' orbitals, made orthogonal by Löwdin's method, and our own script averages over energy, so counts and shares are approximate.", "A shell's centre is the mean energy of the middle 80% of its filled states, over all its element's atoms, and its marks are the means around their 10% and 90% points. Its count includes its share of the bonds, so a formally empty shell has one too.", "What a shell has below the lowest energy that is counted, as in the 2s bands of N, O and F, is left out, so its count can be short.", "Energies are from the valence-band top, and states are counted down to −12 eV, or −17 for In 5s and Ga 4s. A shell may have gaps between its marks, so its centre is a mean and needn't be a level. Weight in a distant band can pull a mark far out, and the centre too.", "The shares of the highest filled and the lowest empty state are means over any states that are degenerate with them. Those within 0.3 eV can differ, since a flatter band nearby can outweigh that state.", "The rest of the states lies in shells that aren't named, such as most elements' outer s, or in no orbital, as between the atoms. Most metals' empty p shells aren't projected on, so their neighbours' counts and shares take in part of that weight.", "These states are calculated without spin–orbit coupling, which would split In 5p and Ir 5d.", "The remaining notes are on the crystal's structure and ground state.", "The magnetic orders were compared without spin–orbit coupling, which is strong on Ir, and can change which is lowest.", "r²SCAN can choose the wrong magnetic order, or give one to a crystal that really has none."], "caution": "The crystal's structure or ground state is in some doubt; see the notes after the results.", "structure": {"cell": {"a": 5.084, "c": 9.082}, "sites": [["In", "2b", 0, 0, 0], ["Ga", "2c", "1/3", "2/3", 0.25], ["Ir", "2d", "2/3", "1/3", 0.25], ["O", "12i", 0.0061, 0.359, 0.6349]], "relaxed_in": "r²SCAN", "starting_structure": "a calculated one from the Alexandria database"}, "values": {"filled_shells": {"In 5s": {"electrons_per_atom": 0.5, "centre_eV": -5.8, "lower_mark_eV": -7.7, "upper_mark_eV": -2.7}, "In 5p": {"electrons_per_atom": 0.7, "centre_eV": -4.24, "lower_mark_eV": -6.8, "upper_mark_eV": -1.7}, "Ga 4s": {"electrons_per_atom": 0.5, "centre_eV": -6.07, "lower_mark_eV": -7.7, "upper_mark_eV": -2.8}, "Ga 4p": {"electrons_per_atom": 0.7, "centre_eV": -4.47, "lower_mark_eV": -6.9, "upper_mark_eV": -1.9}, "Ir 5d": {"electrons_per_atom": 6.0, "centre_eV": -4.84, "lower_mark_eV": -7.2, "upper_mark_eV": -0.5}, "O 2p": {"electrons_per_atom": 4.8, "centre_eV": -3.24, "lower_mark_eV": -6.6, "upper_mark_eV": -1.0}}, "shares_within_0.3_eV_of_the_valence_band_top_percent": {"O 2p": 64, "Ir 5d": 32, "Ga 4p": 1, "In 5p": 1, "the rest": 2}, "shares_within_0.3_eV_of_the_conduction_band_bottom_percent": {"Ir 5d": 49, "O 2p": 44, "In 5p": 1, "In 5s": 1, "Ga 4p": 1, "Ga 4s": 1, "the rest": 2}, "shares_of_the_highest_filled_state_percent": {"O 2p": 65, "Ir 5d": 32, "In 5s": 1, "the rest": 2}, "shares_of_the_lowest_empty_state_percent": {"Ir 5d": 49, "O 2p": 42, "In 5s": 3, "In 5p": 2, "Ga 4s": 1, "Ga 4p": 1, "the rest": 3}}, "ground_state": {"method": "r²SCAN", "program": "our DFT code", "energy_above_hull_meV_per_atom": 49, "magnetic_order": "antiferromagnetic", "kind_of_order_is_decided_in_this_method": false}, "notes_on_the_results": {"notes": ["The remaining notes are on the crystal's structure and ground state.", "The magnetic order is undecided, since the states that were compared may fill their orbitals differently.", "Without a U, the gap in r²SCAN of a compound with moments on an open d shell can be several times too narrow."]}, "run_times": {"this_property": ["Our DFT code, r²SCAN single point with density of states (36 atoms, 96 k-points, 462-point k-mesh for the density of states, spin-polarised): 2.0 min on 16 vCPUs (AMD EPYC)."]}}